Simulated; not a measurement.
{"formula": "CaTiO3", "space_group": "Imma", "property": "Seebeck coefficient against doping and temperature", "of": {"carriers": "electrons"}, "method": {"name": "Boltzmann equation at a constant relaxation time, on HSE06's bands with spin–orbit coupling, as our own script fitted them to its levels and r²SCAN's", "program": "The DFT code and BoltzTraP2 26.3.1", "known_error": "In our only tests with gaps over 1 eV in r²SCAN, on three oxides and TiCoSb, whose gaps reach 2.2 eV, it fell short of all 14 measured coefficients, typically by a third."}, "notes": ["BoltzTraP2 interpolated the bands from 286 k-points that symmetry leaves distinct, and misses further points near the edges by about 1 meV.", "Each mass is that of one parabolic band with as many electrons and the same conductivity or Seebeck coefficient.", "The values without an axis are for grains of all orientations side by side.", "While one sign of carrier conducts, the coefficient depends on how the relaxation time changes with energy, and not on its length. The second set of values has scattering in proportion to the density of states, which in doped crystals missed measurements by more, nearly always falling short, and sometimes had the wrong sign.", "Doping only moves the Fermi level in the static crystal's bands, which is crude at 10²¹ per cm³. Phonon drag and polarons are left out, and whether the crystal can be so doped or so heated isn't calculated.", "The remaining notes are on the crystal's structure and ground state.", "The gap in r²SCAN is typically 20 to 30% too narrow, by our tests."], "structure": {"cell": {"a": 5.422, "b": 7.601, "c": 5.431}, "sites": [["Ca", "4e", 0, 0.25, 0.4881], ["Ti", "4a", 0, 0, 0], ["O", "4e", 0, 0.25, 0.9159], ["O", "8g", 0.25, 0.0456, 0.25]], "relaxed_in": "r²SCAN", "starting_structure": "a calculated one from the Materials Project"}, "values": {"net_doping_per_cm3": [1e+18, 1e+19, 1e+20, 1e+21], "seebeck_coefficient_microvolt_per_K": {"300 K": [-551, -356, -183, -84], "600 K": [-686, -488, -298, -142], "900 K": [-755, -557, -361, -182]}, "seebeck_coefficient_with_scattering_by_density_of_states_microvolt_per_K": {"300 K": [-469, -274, -104, -33], "600 K": [-583, -386, -200, -82], "900 K": [-662, -464, -273, -124]}, "seebeck_coefficient_by_axis_microvolt_per_K": {"a": {"300 K": [-546, -351, -176, -70], "600 K": [-669, -471, -281, -126], "900 K": [-736, -538, -343, -167]}, "b": {"300 K": [-622, -432, -295, -151], "600 K": [-817, -619, -420, -202], "900 K": [-839, -641, -440, -229]}, "c": {"300 K": [-551, -356, -181, -75], "600 K": [-677, -480, -289, -132], "900 K": [-744, -546, -351, -172]}}, "conductivity_over_relaxation_time_1e18_per_ohm_m_s": {"300 K": [0.036, 0.36, 3.5, 32], "600 K": [0.034, 0.34, 3.3, 31], "900 K": [0.032, 0.32, 3.2, 31]}, "conductivity_over_relaxation_time_by_axis_1e18_per_ohm_m_s": {"a": {"300 K": [0.059, 0.59, 5.7, 44], "600 K": [0.05, 0.5, 4.9, 41], "900 K": [0.044, 0.44, 4.3, 39]}, "b": {"300 K": [0.0036, 0.036, 0.4, 14], "600 K": [0.0092, 0.093, 1.0, 17], "900 K": [0.014, 0.15, 1.5, 19]}, "c": {"300 K": [0.046, 0.46, 4.5, 38], "600 K": [0.041, 0.41, 4.1, 36], "900 K": [0.037, 0.37, 3.7, 34]}}, "fermi_level_above_the_conduction_band_bottom_eV": {"300 K": [-0.1, -0.03, 0.04, 0.18], "600 K": [-0.26, -0.14, -0.01, 0.16], "900 K": [-0.46, -0.28, -0.09, 0.13]}, "conductivity_mass_in_electron_masses": {"300 K": [0.78, 0.78, 0.8, 0.88], "600 K": [0.84, 0.84, 0.85, 0.9], "900 K": [0.89, 0.89, 0.89, 0.92]}, "seebeck_mass_in_electron_masses": {"300 K": [1.6, 1.6, 1.8, 2.9], "600 K": [2.2, 2.2, 2.3, 2.8], "900 K": [2.5, 2.5, 2.6, 2.7]}, "highest_power_factor_over_relaxation_time_1e10_W_per_m_K2_s": {"300 K": 22, "600 K": 63, "900 K": 100}, "doping_at_that_power_factor_per_cm3": {"300 K": 1e+21, "600 K": 1e+21, "900 K": 1e+21}, "seebeck_coefficient_at_that_power_factor_microvolt_per_K": {"300 K": -84, "600 K": -142, "900 K": -182}, "with_a_coefficient_of_at_least_100_microvolt_per_K": {"highest_power_factor_over_relaxation_time_1e10_W_per_m_K2_s": {"300 K": 19}, "doping_at_that_power_factor_per_cm3": {"300 K": 6e+20}, "seebeck_coefficient_at_that_power_factor_microvolt_per_K": {"300 K": -100}}, "gap_of_these_bands_eV": 3.75}, "ground_state": {"method": "r²SCAN", "program": "dft", "energy_above_hull_meV_per_atom": 12, "magnetic_order": "none"}, "notes_on_the_results": {"notes": ["The bands are r²SCAN's, corrected by a fit to HSE06's own levels at 51 k-points. Near the edges the fit misses a point that is left out of it by about 3 meV, on average.", "The bands have a gap of 3.75 eV, against a gap of 2.64 eV in r²SCAN with spin–orbit coupling.", "Within 0.3 eV of their bottom, the conduction bands have minima at Γ (one valley), at Γ (one valley, 0.09 eV higher) and at Γ (one valley, 0.20 eV higher).", "The highest power factor is sought among the dopings of 10¹⁷ to 10²¹ per cm³ that give the coefficient the carriers' own sign, and leave the Fermi level within 0.5 eV of the gap. At 300, 600 and 900 K it is still rising at one of those limits. At 300 K its coefficient is under 100 μV/K in size, so the carriers' own conduction of heat would leave a poor thermoelectric.", "The remaining notes are on the crystal's structure and ground state.", "The crystal lies 12 meV per atom above another structure of this formula, a measured one (COD 1567488) in space group Pnma."]}, "run_times": {"this_property": ["r²SCAN+SOC single point with band energies, 4 runs (10 atoms, 72 k-points): from 6 s (bands at 64 k-points) to 11 s (bands at 72 k-points) on 16 vCPUs (AMD EPYC), summing to 33 s.", "r²SCAN+SOC single point with band energies, 2 runs (10 atoms, 72 k-points): 11 s (bands at 6 k-points) and 24 s (bands at 13 k-points) on 4 vCPUs (Intel Xeon).", "Gaussian-process model of a hybrid's correction to the bands, 3 runs: 1 to 2 s each on 4 vCPUs (Intel Xeon), summing to 5 s.", "HSE06+SOC single point with band energies, 2 runs (10 atoms, 48 k-points, light settings): 27 s (bands at 17 k-points) and 32 s (bands at 21 k-points) on 16 vCPUs (AMD EPYC).", "BoltzTraP2, band interpolation and Boltzmann transport (10 atoms, 11 bands, 286 irreducible k-points): 9 s on 4 vCPUs (Intel Xeon).", "BoltzTraP2, band interpolation and search for valleys (10 atoms, 11 bands, 286 irreducible k-points): 4 s on 4 vCPUs (Intel Xeon).", "Together these used 28 vCPU-minutes."]}}